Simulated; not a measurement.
{"material": "amorphous SiO₂/largely crystalline HfO₂ with an oxide layer of 75% C and 25% Lu", "family": "dipole layers between amorphous silica and largely crystalline hafnia", "design": {"dopant": "Lu", "codopant": "C", "share": 75}, "added_cations_1e14_per_cm2": {"C": 5.44, "Lu": 1.81}, "method": "Learned potentials made this structure. NEP89 quenched the two films, and PET-MAD relaxed them, and then, with every mass set to 25 u, melted the middle of the stack at 5000 K, held it at 3200 K for 4.5 ps, cooled it to 1400 K in 9 ps and then to 100 K, and relaxed it. r²SCAN at 500 eV (PAW, Γ point, dipole correction) then relaxed it for up to 12 steps, towards 0.12 eV/Å. Atoms tagged 0 stayed where the potentials put them, and those tagged 2 moved as one body. The undoped stacks' and crystalline oxides' values were calculated beforehand in the DFT code, with the same PAW files. A threshold shift is the vacuum step of a blank, which is the same stack with a layer of HfO₂, less this stack's. In trials with C alone, no chain of bonds joined the silica to the hafnia in 12 of 16 cells. The shift of such a cell is that of two separate faces with the oxide between them, and not of a bonded gate stack. About half of the carbon was free CO₂.", "check_against_measurements": "This method missed its check: for six elements, differences between mean shifts were 0.32 V off, where 0.25 was allowed and predicting no change gives 0.44. That supports a large change's direction, and not its size. The other quantities are unchecked. No measured shift was compared for C. No measured shift was compared for Lu.", "limits": "There is no silicon channel, gate metal or fixed charge, and the layer was put at the interface by hand. The potentials have no explicit long-range electrostatics. PET-MAD's energies favour large dipoles more than r²SCAN's do, so it probably exaggerates differences between layers. The slab's free faces can set its gap. The melt's height is fixed by an assumed volume for each oxide, which the added thickness mostly repeats.", "note": "This is one small glass. Its step scatters from glass to glass by 0.6 to 1.2 V, depending on the layer, so only the mean of many is a prediction. A state's shares are as the DFT code divides it among the atoms, and another division would give other shares.", "zero_of_the_shifts": "The blank only adds HfO₂ to HfO₂, which should shift nothing, yet its vacuum step lies 0.26 ± 0.05 V from that of the stack with no layer, for an unknown cause. So the zero of these shifts is unsure by about that much, and those from the blank were mostly more negative than the measured ones.", "threshold_shift_of_all_cells_V": {"mean": -0.466, "standard_error": 0.112, "cells": 119, "mean_from_the_stack_with_no_layer": -0.196}, "r2SCAN": {"vacuum_step_hafnia_less_silica_eV": -0.112, "slab_gap_eV": 4.196, "highest_filled_state_shares": {"O": 0.96, "Si": 0.0, "Hf": 0.04, "C": 0.0, "Lu": 0.0}, "lowest_empty_state_shares": {"O": 0.42, "Si": 0.0, "Hf": 0.57, "C": 0.0, "Lu": 0.0}, "threshold_shift_V": -1.165, "largest_force_left_eV_per_angstrom": 0.412, "dopants": {"C": {"effective_coordination_number": 2.42, "oxygen_bond_angstrom": 1.22, "share_of_its_oxygens_on_Si": 0.07, "share_of_its_oxygens_on_Hf": 0.4}, "Lu": {"effective_coordination_number": 6.03, "oxygen_bond_angstrom": 2.251, "share_of_its_oxygens_on_Si": 0.3, "share_of_its_oxygens_on_Hf": 0.5}}, "Si_O_Si_bridges": 45, "oxygens_on_one_Si": 5, "O_O_bonds": 0}, "structure_from_the_learned_potentials": {"cell_angstrom": [10.5, 10.5, 30.0], "elements": "O O O O O O Si O Si Si Si O O O O O Si Si Si O O O O O O Si Si Si O O O Si O O O O Si O O O O Si O O O O Si Si O O Si Si O O Si O O O O O Si Si Si Si O O O Si O O O Si O O Hf O O Hf Hf Hf O O O Hf O O O O Hf O O O Hf O O Hf O O O O Hf O Hf O O Hf O O O O O O Hf Hf Hf O Hf Hf O O O Hf Hf O Hf O O O Hf O Hf O O O O O O O O Hf Hf O O Hf O O C O C C O C O O O O O C O O Lu Lu O O O C O", "tags": "01000110010010111010110110011101111010000110111101110000110000011010101022221112112112212212212122211122122221112211111112221112121121212122221111111111111111111111111", "positions_angstrom": [[2.609, 7.785, 8.287], [6.574, 5.677, 11.225], [5.663, 5.964, 8.504], [4.306, 8.141, 6.339], [8.296, 1.01, 6.175], [7.363, 7.396, 15.358], [8.714, 2.26, 11.728], [8.242, 5.737, 7.499], [5.286, 4.387, 8.438], [10.222, 4.808, 11.639], [10.488, 8.053, 6.453], [6.395, 3.799, 7.428], [3.637, 2.596, 12.101], [2.153, 3.563, 5.719], [5.194, 3.805, 10.067], [0.864, 9.693, 9.763], [1.944, 6.685, 11.825], [8.825, 5.439, 6.012], [1.239, 8.189, 9.15], [3.838, 4.085, 7.776], [4.315, 1.42, 9.73], [3.55, 6.251, 11.883], [0.274, 1.742, 6.009], [7.596, 3.158, 10.895], [6.589, 10.075, 13.274], [6.728, 1.001, 6.506], [0.624, 3.317, 6.253], [6.292, 9.307, 11.911], [7.964, 7.065, 9.612], [9.376, 1.062, 10.799], [6.477, 1.127, 8.134], [5.503, 0.39, 9.255], [1.015, 5.479, 12.359], [6.265, 10.285, 10.58], [6.679, 4.887, 17.644], [6.797, 8.0, 7.523], [1.095, 3.414, 9.336], [1.538, 8.068, 5.935], [9.853, 0.628, 8.203], [2.889, 5.972, 6.264], [6.051, 10.086, 6.082], [3.881, 7.596, 12.818], [1.031, 1.838, 9.698], [4.785, 4.361, 5.359], [5.842, 3.829, 12.861], [2.617, 3.649, 9.868], [3.786, 2.74, 10.55], [10.5, 0.602, 9.672], [9.567, 6.902, 5.715], [0.104, 4.423, 10.116], [7.088, 0.877, 14.107], [7.792, 6.728, 11.167], [9.976, 4.324, 5.683], [4.895, 9.647, 8.403], [7.15, 6.618, 8.316], [6.222, 2.207, 5.522], [2.258, 7.969, 12.827], [1.317, 7.203, 10.43], [7.487, 4.775, 5.25], [0.604, 3.731, 7.807], [3.409, 4.463, 6.242], [5.507, 8.925, 7.085], [6.265, 3.812, 5.808], [6.363, 4.097, 11.42], [7.424, 8.126, 11.87], [0.049, 7.833, 8.105], [9.786, 3.381, 12.283], [2.859, 7.511, 6.703], [9.087, 5.962, 11.744], [9.984, 9.557, 6.104], [7.962, 1.693, 13.007], [9.77, 0.587, 6.596], [8.92, 3.531, 22.736], [1.927, 8.782, 22.743], [7.17, 10.196, 23.222], [3.67, 1.136, 24.75], [0.252, 2.65, 20.507], [2.062, 1.184, 17.11], [4.165, 8.652, 18.183], [5.422, 2.283, 24.324], [3.361, 4.811, 21.079], [0.167, 8.286, 17.476], [3.676, 8.827, 24.701], [10.252, 9.144, 19.609], [5.576, 2.647, 18.994], [1.923, 6.06, 22.934], [7.173, 6.387, 24.746], [0.217, 5.189, 21.237], [7.172, 4.946, 23.22], [1.923, 3.532, 22.739], [1.586, 4.776, 19.129], [5.425, 3.529, 22.737], [3.671, 10.195, 23.225], [7.342, 5.26, 20.949], [8.922, 8.78, 22.74], [7.242, 3.919, 19.444], [0.173, 6.386, 24.748], [5.42, 0.809, 22.936], [7.172, 1.137, 24.746], [8.475, 8.054, 19.817], [0.106, 3.451, 18.643], [9.566, 7.122, 14.685], [8.921, 2.284, 24.321], [3.673, 3.578, 24.695], [6.744, 0.427, 17.717], [1.924, 7.531, 24.326], [1.922, 0.81, 22.935], [0.171, 1.138, 24.748], [3.674, 6.385, 24.746], [3.097, 7.568, 19.432], [1.071, 9.931, 16.185], [3.643, 1.712, 21.092], [0.172, 10.197, 23.224], [3.672, 4.946, 23.22], [9.111, 6.249, 20.61], [8.131, 0.564, 15.311], [5.516, 1.374, 20.573], [2.343, 3.084, 20.657], [7.177, 2.58, 21.016], [9.14, 4.935, 19.058], [7.358, 2.972, 16.717], [5.423, 7.532, 24.322], [1.922, 2.283, 24.324], [0.171, 8.828, 24.699], [7.06, 9.471, 19.133], [5.12, 10.077, 19.697], [10.324, 0.005, 21.035], [8.922, 0.807, 22.933], [2.019, 6.231, 20.404], [5.42, 8.78, 22.737], [8.538, 1.218, 17.127], [7.362, 0.105, 20.936], [5.423, 6.058, 22.931], [8.686, 2.425, 19.001], [7.17, 8.829, 24.696], [0.398, 7.474, 20.415], [7.172, 3.58, 24.698], [1.668, 3.672, 14.317], [0.169, 3.579, 24.695], [0.172, 4.947, 23.221], [8.923, 7.532, 24.325], [8.923, 6.059, 22.934], [2.073, 2.328, 18.73], [8.989, 1.659, 20.97], [2.89, 0.177, 13.888], [5.446, 3.89, 16.084], [1.17, 4.176, 15.231], [3.566, 5.585, 15.119], [0.831, 9.316, 17.263], [8.467, 7.27, 15.027], [3.745, 0.013, 17.362], [6.494, 3.976, 16.778], [4.462, 7.483, 14.339], [4.828, 8.605, 12.008], [0.743, 0.182, 13.016], [0.012, 2.038, 17.108], [8.977, 10.246, 18.453], [3.91, 6.747, 15.367], [3.812, 7.377, 16.47], [0.641, 4.655, 16.147], [4.288, 3.18, 14.118], [5.176, 1.636, 16.891], [5.739, 1.572, 14.707], [3.237, 2.247, 15.967], [5.999, 8.097, 18.227], [1.816, 0.158, 13.448], [1.31, 9.937, 18.374]]}, "structure_after_r2SCAN": {"cell_angstrom": [10.5, 10.5, 30.0], "elements": "O O O O O O Si O Si Si Si O O O O O Si Si Si O O O O O O Si Si Si O O O Si O O O O Si O O O O Si O O O O Si Si O O Si Si O O Si O O O O O Si Si Si Si O O O Si O O O Si O O Hf O O Hf Hf Hf O O O Hf O O O O Hf O O O Hf O O Hf O O O O Hf O Hf O O Hf O O O O O O Hf Hf Hf O Hf Hf O O O Hf Hf O Hf O O O Hf O Hf O O O O O O O O Hf Hf O O Hf O O C O C C O C O O O O O C O O Lu Lu O O O C O", "tags": "01000110010010111010110110011101111010000110111101110000110000011010101022221112112112212212212122211122122221112211111112221112121121212122221111111111111111111111111", "positions_angstrom": [[2.609, 7.785, 8.287], [6.623, 5.634, 11.188], [5.663, 5.964, 8.504], [4.306, 8.141, 6.339], [8.296, 1.01, 6.175], [8.192, 7.735, 15.238], [8.761, 2.237, 11.62], [8.242, 5.737, 7.499], [5.286, 4.387, 8.438], [10.261, 4.729, 11.638], [10.488, 8.053, 6.453], [6.395, 3.799, 7.428], [3.662, 2.531, 12.077], [2.153, 3.563, 5.719], [5.235, 3.766, 10.033], [0.923, 9.67, 9.726], [1.982, 6.574, 11.731], [8.825, 5.439, 6.012], [1.243, 8.158, 9.147], [3.838, 4.085, 7.776], [4.342, 1.392, 9.723], [3.572, 6.112, 11.595], [0.274, 1.742, 6.009], [7.701, 3.166, 10.744], [6.531, 9.947, 13.182], [6.728, 1.001, 6.506], [0.624, 3.317, 6.253], [6.347, 9.202, 11.802], [7.997, 7.045, 9.59], [9.497, 1.071, 10.738], [6.477, 1.127, 8.134], [5.527, 0.374, 9.249], [1.076, 5.378, 12.323], [6.338, 10.235, 10.517], [6.617, 4.603, 17.722], [6.797, 8.0, 7.523], [1.15, 3.376, 9.312], [1.538, 8.068, 5.935], [9.853, 0.628, 8.203], [2.889, 5.972, 6.264], [6.051, 10.086, 6.082], [4.011, 7.38, 12.584], [1.161, 1.781, 9.578], [4.785, 4.361, 5.359], [5.953, 3.682, 12.752], [2.656, 3.646, 9.87], [3.816, 2.715, 10.54], [10.589, 0.583, 9.625], [9.567, 6.902, 5.715], [0.12, 4.31, 10.121], [7.181, 0.728, 13.926], [7.857, 6.67, 11.138], [9.976, 4.324, 5.683], [4.895, 9.647, 8.403], [7.15, 6.618, 8.316], [6.222, 2.207, 5.522], [2.412, 7.807, 12.738], [1.262, 7.146, 10.402], [7.487, 4.775, 5.25], [0.604, 3.731, 7.807], [3.409, 4.463, 6.242], [5.507, 8.925, 7.085], [6.265, 3.812, 5.808], [6.449, 4.041, 11.335], [7.533, 8.078, 11.832], [0.049, 7.833, 8.105], [9.782, 3.331, 12.305], [2.859, 7.511, 6.703], [9.142, 5.894, 11.702], [9.984, 9.557, 6.104], [7.922, 1.557, 12.761], [9.77, 0.587, 6.596], [9.304, 2.686, 22.255], [2.312, 7.937, 22.262], [7.555, 9.35, 22.741], [4.055, 0.291, 24.27], [0.641, 1.93, 20.104], [2.328, 0.573, 16.645], [4.405, 8.173, 17.9], [5.806, 1.438, 23.843], [3.726, 4.029, 20.613], [0.52, 7.593, 16.876], [4.06, 7.982, 24.221], [10.584, 8.379, 19.059], [5.735, 2.06, 18.8], [2.308, 5.215, 22.453], [7.558, 5.541, 24.265], [0.565, 4.465, 20.75], [7.556, 4.1, 22.739], [2.307, 2.687, 22.258], [1.967, 4.112, 18.633], [5.81, 2.684, 22.256], [4.056, 9.35, 22.744], [7.719, 4.519, 20.554], [9.306, 7.935, 22.259], [7.55, 3.188, 19.044], [0.558, 5.541, 24.267], [5.805, -0.037, 22.455], [7.557, 0.292, 24.265], [8.79, 7.345, 19.301], [0.453, 2.846, 18.279], [10.129, 7.449, 14.002], [9.306, 1.438, 23.84], [4.058, 2.733, 24.215], [7.047, 0.003, 17.482], [2.309, 6.686, 23.845], [2.307, -0.035, 22.454], [0.556, 0.293, 24.268], [4.059, 5.539, 24.266], [3.451, 6.925, 19.108], [1.355, 9.344, 15.672], [3.982, 0.876, 20.725], [0.557, 9.352, 22.743], [4.057, 4.1, 22.739], [9.448, 5.545, 20.17], [8.342, 0.337, 14.972], [5.89, 0.65, 20.257], [2.768, 2.285, 20.203], [7.573, 1.826, 20.594], [9.44, 4.249, 18.613], [7.431, 2.759, 16.809], [5.808, 6.687, 23.841], [2.307, 1.438, 23.843], [0.556, 7.983, 24.218], [7.381, 8.791, 18.639], [5.424, 9.37, 19.329], [10.665, -0.774, 20.495], [9.307, -0.038, 22.453], [2.392, 5.501, 19.969], [5.805, 7.935, 22.256], [8.871, 0.613, 16.839], [7.709, -0.658, 20.479], [5.808, 5.212, 22.45], [9.066, 1.718, 18.621], [7.554, 7.984, 24.215], [0.736, 6.735, 19.87], [7.557, 2.734, 24.217], [1.602, 3.298, 14.17], [0.554, 2.734, 24.214], [0.557, 4.102, 22.74], [9.308, 6.687, 23.844], [9.308, 5.214, 22.453], [2.415, 1.595, 18.315], [9.402, 0.946, 20.57], [3.245, -0.106, 13.492], [5.573, 3.708, 15.971], [1.118, 3.768, 15.11], [3.662, 5.203, 14.724], [1.172, 8.64, 16.713], [9.168, 7.598, 14.628], [4.058, -0.478, 16.978], [6.531, 3.764, 16.774], [4.665, 7.089, 14.045], [4.929, 8.414, 11.776], [1.131, 0.182, 12.575], [0.322, 1.479, 16.703], [9.302, 9.473, 17.841], [4.018, 6.362, 15.035], [3.851, 6.96, 16.12], [0.61, 4.234, 16.049], [4.416, 3.078, 14.098], [5.396, 1.249, 16.737], [5.94, 1.465, 14.62], [3.449, 1.829, 15.674], [6.221, 7.605, 17.62], [2.188, 0.022, 13.026], [1.686, 9.19, 17.854]]}, "run_times": ["melt and quench of 2 cells with the learned potential PET-MAD, 64 runs (167 atoms): 2,391 to 5,762 s each on 4 vCPUs (AMD EPYC, Intel Xeon).", "r²SCAN relaxation, 122 runs (167 atoms): 195 to 1,183 s each on 16 vCPUs (AMD EPYC, Intel Xeon).", "HSE06 single point, 4 runs (167 atoms): 502 to 599 s each on 16 vCPUs (AMD EPYC).", "r²SCAN relaxation (167 atoms): 534 s on 16 vCPUs (AMD EPYC)."]}